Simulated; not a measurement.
{"formula": "IrAs3", "space_group": "Im-3", "property": "relaxed structure and ground state", "method": {"name": "vdW-DF-cx", "program": "VASP 6.6.1", "in_general": "The crystal is relaxed with density functional theory in VASP, a plane-wave PAW code, using vdW-DF-cx, a nonlocal van der Waals functional, with spin. DFT starts from a learned potential's guess (PET-MAD or PET-OMat) where that lies near the starting structure, and from the starting structure too where the guess goes far. A few collinear magnetic orders are tried wherever a moment survives, and the relaxation keeps the starting symmetry unless such an order lowers it. All this is at 0 K, for perfectly ordered crystals, without zero-point energy, spin–orbit coupling or a Hubbard U. VASP gives the energies, forces and stresses, and our own optimiser moves the atoms and the cell, with the stress corrected for the finite cutoff."}, "values": {"volume_Å3_per_atom": 19.2, "density_g_per_cm3": 9.01, "formation_energy_eV_per_atom": -0.396, "band_gap_eV": 0.13, "least_direct_gap_eV": 0.13, "magnetic_order": "none"}, "structure": {"cell": {"a": 8.502}, "sites": [["Ir", "8c", 0.25, 0.25, 0.25], ["As", "24g", 0, 0.1459, 0.3479]], "relaxed_in": "vdW-DF-cx", "starting_structure": "a measured one from the Crystallography Open Database", "before_relaxation": {"space_group": "Im-3", "cell": {"a": 8.467}, "sites": [["Ir", "8c", 0.25, 0.25, 0.25], ["As", "24g", 0, 0.1454, 0.3477]]}}, "measured": ["Measured at an unlisted temperature: a = 8.467 Å (Acta Chemica Scandinavica A 28, 99, 1974; COD 9016517). The relaxed volume is 1.2% larger. In the measured cell, the relaxed fractional coordinates put every atom within 0.01 Å of its measured place."], "notes_on_the_results": {"notes": ["Relaxed IrAs₃: space group Im-3, 16 atoms in the primitive cell, 19.20 Å³ per atom, 9.01 g/cm³", "Neighbours: Ir has 6 As at 2.45 Å [IrAs₆ octahedron, angles 84 to 96°]. As has 2 Ir at 2.45 Å and 2 As at 2.48 and 2.59 Å.", "Formation energy: −0.396 eV per atom, from fcc Ir (space group Fm-3m) and grey As (space group R-3m).", "Magnetism: no moments survive from a start with parallel spins.", "Band gap (vdW-DF-cx): 0.13 eV, direct, at Γ."]}, "run_times": {"this_calculation": ["VASP, vdW-DF-cx single point, 2 runs (16 atoms): 43 s (3×3×3 k-mesh, spin-polarised, light settings) and 89 s (4×4×4 k-mesh) on 32 vCPUs.", "The learned potential PET-OMat, finite-difference Hessian to precondition DFT's relaxation (16 atoms): 6 s on 4 vCPUs (AMD EPYC).", "VASP, vdW-DF-cx relaxation (16 atoms, 4×4×4 k-mesh, 3 steps): 3.4 min on 32 vCPUs (Intel Xeon).", "VASP, vdW-DF-cx single point with band energies (16 atoms, 4×4×4 k-mesh, bands at 39 k-points): 2.8 min on 32 vCPUs (Intel Xeon).", "Together these used 4.5 vCPU-hours."]}}